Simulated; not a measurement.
{"material": "AlP₀.₇₅Sb₀.₂₅/Ge on Ge(110)", "family": "junctions between semiconductors of different families", "design": {"substrate": "Ge", "face": "110", "first": "AlP0.75Sb0.25", "second": "Ge"}, "junction": "AlP₀.₇₅Sb₀.₂₅/Ge on Ge(110)", "substrate": "Ge", "face": "110", "method": "VASP. Each layer is strained to the substrate's lattice and relaxed in r²SCAN+rVV10. Its band edges are HSE06's, plus the shift that spin–orbit coupling gives the valence edge in r²SCAN. A superlattice of the two, relaxed in r²SCAN, lines them up. An alloy's conduction edge is the centre of its lowest unfolded valley. Its valence edge comes from the centre of its cell's three top levels, split again by the standard three-band formula, with its parents' calculated splitting under this strain and the cell's own strength of spin–orbit coupling.", "check_against_measurements": {"summary": "Against 14 measured junctions between families, the barrier for holes missed by 0.38 eV on average and by up to 0.75. Ten have germanium or its tin alloy as one side, six of them from one laboratory, and all ten steps came out too large in size. Only two join a III–V to a II–VI, and both came out about 0.2 eV too small. The other two, with silicon and copper chloride, came out 0.6 eV too small, and silicon-rich layers were left out of these rules after that was seen. Ten were measured on (001), where the offset depends on the interface's make-up, and all were calculated on (110). Barriers for electrons missed by 0.34 on average, their changes were no better than predicting none, and the gaps weren't scored.", "properties": {"barrier for holes": {"bar": "missed, with values 0.38 eV off on average against a bar of 0.34, though its error in a change is 0.17 where predicting no change has 0.49", "least_change_taken_as_resolved": "0.65 eV"}}, "failed": {"barrier for electrons": "an error in a change of 0.34 eV, against a bar of 0.17 and 0.33 for predicting no change"}}, "limits": "The atoms are at rest and the interfaces abrupt. Each layer is taken as coherent and uniform, whether or not it could be grown so. This method's gaps are mostly too small, by up to about 0.3 eV in cubic III–V compounds, 0.5 in cubic II–VI ones and 0.9 in ZnO, so it can close a narrow gap that is really open. Real interfaces between families mix and dope each other, which is left out. Against the centre of the top levels in cells of 256 atoms, in r²SCAN without spin–orbit coupling, an alloy's valence edge was mostly within 0.04 eV, but up to 0.12 too low in alloys of very unlike anions, whose highest, partly localised level lay up to 0.18 above it. The small cell also mixes the valleys, so the conduction edge can lie 0.3 eV above the cell's lowest level, and is then uncertain by about 0.1.", "definition": "A barrier is the step in energy that a carrier meets in passing from the first layer into the second, as the mean of the superlattice's two interfaces. For electrons it is the second layer's conduction edge less the first's, and for holes the first layer's valence edge less the second's.", "barriers_eV": {"HSE06": {"electrons": 0.221, "holes": -1.048}, "HSE06 with spin–orbit coupling": {"electrons": 0.221, "holes": -1.044}}, "alignment_as_calculated": "of type II, with electrons in the first layer and holes in the second, whose edges lie 0.50 eV apart (within the method's error of touching), though its smaller barrier is near enough to zero for the method's error to change the type", "first_layer": {"material": "AlP0.75Sb0.25", "cell": "one special quasirandom structure of 32 atoms", "unstrained_a_by_Vegards_law_A": 5.639, "mean_strain_in_plane_percent": 0.2, "strain_along_growth_axis_percent": -0.21, "mean_tensile_stress_in_plane_GPa": 0.6, "mean_bond_lengths_A": {"Al–P": 2.396, "Al–Sb": 2.602}, "band_gap_eV": {"HSE06": 1.64, "HSE06 with spin–orbit coupling": 1.54}, "HSE06_valleys_above_conduction_edge_eV": {"X": [0.06, 0.03, 0.0], "Δ": [0.19, 0.17, 0.13], "L": [1.03, 0.99, 1.02, 1.05], "Γ": [1.34]}, "splitting_of_top_two_valence_bands_from_its_parents_under_this_strain_eV": 0.016, "small_cells_own_highest_level_above_the_valence_edge_eV": 0.249, "structure_before_relaxing": {"cell_A": [[7.99, 0.0, 0.0], [0.0, 11.3, 0.0], [0.0, 0.0, 7.965]], "symbols": ["Al", "P", "Al", "P", "Al", "P", "Al", "P", "Al", "P", "Al", "P", "Al", "Sb", "Al", "P", "Al", "P", "Al", "P", "Al", "Sb", "Al", "Sb", "Al", "P", "Al", "P", "Al", "Sb", "Al", "P"], "positions_A": [[0.0, 0.0, 0.996], [0.0, 1.412, 2.987], [1.998, 2.825, 2.987], [1.998, 4.238, 0.996], [0.0, 0.0, 4.978], [0.0, 1.412, 6.97], [1.998, 2.825, 6.97], [1.998, 4.238, 4.978], [0.0, 5.65, 0.996], [0.0, 7.062, 2.987], [1.998, 8.475, 2.987], [1.998, 9.888, 0.996], [0.0, 5.65, 4.978], [0.0, 7.062, 6.97], [1.998, 8.475, 6.97], [1.998, 9.888, 4.978], [3.995, 0.0, 0.996], [3.995, 1.412, 2.987], [5.993, 2.825, 2.987], [5.993, 4.238, 0.996], [3.995, 0.0, 4.978], [3.995, 1.412, 6.97], [5.993, 2.825, 6.97], [5.993, 4.238, 4.978], [3.995, 5.65, 0.996], [3.995, 7.062, 2.987], [5.993, 8.475, 2.987], [5.993, 9.888, 0.996], [3.995, 5.65, 4.978], [3.995, 7.062, 6.97], [5.993, 8.475, 6.97], [5.993, 9.888, 4.978]]}, "structure_after_relaxing": {"cell_A": [[7.99, 0.0, 0.0], [0.0, 11.3, 0.0], [0.0, 0.0, 7.958]], "symbols": ["Al", "P", "Al", "P", "Al", "P", "Al", "P", "Al", "P", "Al", "P", "Al", "Sb", "Al", "P", "Al", "P", "Al", "P", "Al", "Sb", "Al", "Sb", "Al", "P", "Al", "P", "Al", "Sb", "Al", "P"], "positions_A": [[0.023, 0.002, 1.029], [0.022, 1.375, 2.964], [1.985, 2.752, 2.971], [1.974, 4.195, 1.063], [0.002, 0.03, 4.94], [0.037, 1.369, 6.989], [1.867, 2.925, 6.968], [1.968, 4.187, 4.899], [0.006, 5.559, 1.161], [0.022, 7.111, 2.947], [1.978, 8.474, 2.959], [1.972, 9.931, 1.073], [0.141, 5.684, 4.801], [0.019, 7.093, 6.988], [1.997, 8.757, 6.978], [1.974, 9.932, 4.893], [3.978, -0.114, 1.146], [3.967, 1.378, 2.957], [5.995, 2.635, 2.874], [6.016, 4.198, 1.094], [3.996, -0.082, 4.809], [3.979, 1.379, 6.976], [6.147, 2.814, 7.128], [6.005, 4.205, 4.932], [3.989, 5.533, 1.136], [3.971, 7.101, 2.95], [6.013, 8.447, 2.98], [6.019, 9.926, 1.067], [3.839, 5.654, 4.823], [3.973, 7.094, 6.987], [5.992, 8.723, 6.955], [6.018, 9.931, 4.891]]}}, "second_layer": {"material": "Ge", "cell": "four atoms", "unstrained_a_by_Vegards_law_A": 5.65, "mean_strain_in_plane_percent": 0.0, "strain_along_growth_axis_percent": -0.0, "mean_tensile_stress_in_plane_GPa": -0.1, "mean_bond_lengths_A": {"Ge–Ge": 2.447}, "band_gap_eV": {"HSE06": 0.812, "HSE06 with spin–orbit coupling": 0.716}, "HSE06_valleys_above_conduction_edge_eV": {"L": [-0.0, -0.0, 0.0, 0.0], "Γ": [0.09], "Δ": [0.24, 0.24, 0.24], "X": [0.44, 0.44, 0.44]}, "r2SCAN_splitting_of_top_two_valence_bands_eV": 0.0, "structure_before_relaxing": {"cell_A": [[3.995, 0.0, 0.0], [0.0, 5.65, 0.0], [0.0, 0.0, 3.995]], "symbols": ["Ge", "Ge", "Ge", "Ge"], "positions_A": [[0.0, 0.0, 0.999], [0.0, 1.412, 2.996], [1.998, 2.825, 2.996], [1.998, 4.238, 0.999]]}, "structure_after_relaxing": {"cell_A": [[3.995, 0.0, 0.0], [0.0, 5.65, 0.0], [0.0, 0.0, 3.995]], "symbols": ["Ge", "Ge", "Ge", "Ge"], "positions_A": [[0.0, 0.0, 0.999], [0.0, 1.412, 2.996], [1.998, 2.825, 2.996], [1.998, 4.238, 0.999]]}}, "superlattice_before_relaxing": {"cell_A": [[7.99, 0.0, 0.0], [0.0, 11.3, 0.0], [0.0, 0.0, 31.897]], "symbols": ["Al", "P", "Al", "P", "Al", "P", "Al", "P", "Al", "P", "Al", "P", "Al", "Sb", "Al", "P", "Al", "P", "Al", "P", "Al", "Sb", "Al", "Sb", "Al", "P", "Al", "P", "Al", "Sb", "Al", "P", "Al", "P", "Al", "P", "Al", "P", "Al", "P", "Al", "P", "Al", "P", "Al", "Sb", "Al", "P", "Al", "P", "Al", "P", "Al", "Sb", "Al", "Sb", "Al", "P", "Al", "P", "Al", "Sb", "Al", "P", "Ge", "Ge", "Ge", "Ge", "Ge", "Ge", "Ge", "Ge", "Ge", "Ge", "Ge", "Ge", "Ge", "Ge", "Ge", "Ge", "Ge", "Ge", "Ge", "Ge", "Ge", "Ge", "Ge", "Ge", "Ge", "Ge", "Ge", "Ge", "Ge", "Ge", "Ge", "Ge", "Ge", "Ge", "Ge", "Ge", "Ge", "Ge", "Ge", "Ge", "Ge", "Ge", "Ge", "Ge", "Ge", "Ge", "Ge", "Ge", "Ge", "Ge", "Ge", "Ge", "Ge", "Ge", "Ge", "Ge", "Ge", "Ge", "Ge", "Ge", "Ge", "Ge", "Ge", "Ge"], "positions_A": [[0.023, 0.002, 1.029], [0.022, 1.375, 2.964], [1.985, 2.752, 2.971], [1.974, 4.195, 1.063], [0.002, 0.03, 4.94], [0.037, 1.369, 6.989], [1.867, 2.925, 6.968], [1.968, 4.187, 4.899], [0.006, 5.559, 1.161], [0.022, 7.111, 2.947], [1.978, 8.474, 2.959], [1.972, 9.931, 1.073], [0.141, 5.684, 4.801], [0.019, 7.093, 6.988], [1.997, 8.757, 6.978], [1.974, 9.932, 4.893], [3.978, 11.186, 1.146], [3.967, 1.378, 2.957], [5.995, 2.635, 2.874], [6.016, 4.198, 1.094], [3.996, 11.218, 4.809], [3.979, 1.379, 6.976], [6.147, 2.814, 7.128], [6.005, 4.205, 4.932], [3.989, 5.533, 1.136], [3.971, 7.101, 2.95], [6.013, 8.447, 2.98], [6.019, 9.926, 1.067], [3.839, 5.654, 4.823], [3.973, 7.094, 6.987], [5.992, 8.723, 6.955], [6.018, 9.931, 4.891], [0.023, 0.002, 8.987], [0.022, 1.375, 10.922], [1.985, 2.752, 10.929], [1.974, 4.195, 9.021], [0.002, 0.03, 12.898], [0.037, 1.369, 14.947], [1.867, 2.925, 14.926], [1.968, 4.187, 12.857], [0.006, 5.559, 9.119], [0.022, 7.111, 10.905], [1.978, 8.474, 10.917], [1.972, 9.931, 9.031], [0.141, 5.684, 12.759], [0.019, 7.093, 14.946], [1.997, 8.757, 14.936], [1.974, 9.932, 12.852], [3.978, 11.186, 9.104], [3.967, 1.378, 10.915], [5.995, 2.635, 10.832], [6.016, 4.198, 9.052], [3.996, 11.218, 12.767], [3.979, 1.379, 14.934], [6.147, 2.814, 15.086], [6.005, 4.205, 12.89], [3.989, 5.533, 9.094], [3.971, 7.101, 10.908], [6.013, 8.447, 10.938], [6.019, 9.926, 9.025], [3.839, 5.654, 12.781], [3.973, 7.094, 14.945], [5.992, 8.723, 14.913], [6.018, 9.931, 12.849], [7.99, 0.0, 16.915], [7.99, 1.412, 18.912], [1.998, 2.825, 18.912], [1.998, 4.238, 16.915], [7.99, 0.0, 20.91], [7.99, 1.412, 22.908], [1.998, 2.825, 22.908], [1.998, 4.238, 20.91], [7.99, 0.0, 24.905], [7.99, 1.412, 26.903], [1.998, 2.825, 26.903], [1.998, 4.238, 24.905], [7.99, 0.0, 28.9], [7.99, 1.412, 30.898], [1.998, 2.825, 30.898], [1.998, 4.238, 28.9], [7.99, 5.65, 16.915], [7.99, 7.062, 18.912], [1.998, 8.475, 18.912], [1.998, 9.888, 16.915], [7.99, 5.65, 20.91], [7.99, 7.062, 22.908], [1.998, 8.475, 22.908], [1.998, 9.888, 20.91], [7.99, 5.65, 24.905], [7.99, 7.062, 26.903], [1.998, 8.475, 26.903], [1.998, 9.888, 24.905], [7.99, 5.65, 28.9], [7.99, 7.062, 30.898], [1.998, 8.475, 30.898], [1.998, 9.888, 28.9], [3.995, 0.0, 16.915], [3.995, 1.412, 18.912], [5.993, 2.825, 18.912], [5.993, 4.238, 16.915], [3.995, 0.0, 20.91], [3.995, 1.412, 22.908], [5.993, 2.825, 22.908], [5.993, 4.238, 20.91], [3.995, 0.0, 24.905], [3.995, 1.412, 26.903], [5.993, 2.825, 26.903], [5.993, 4.238, 24.905], [3.995, 0.0, 28.9], [3.995, 1.412, 30.898], [5.993, 2.825, 30.898], [5.993, 4.238, 28.9], [3.995, 5.65, 16.915], [3.995, 7.062, 18.912], [5.993, 8.475, 18.912], [5.993, 9.888, 16.915], [3.995, 5.65, 20.91], [3.995, 7.062, 22.908], [5.993, 8.475, 22.908], [5.993, 9.888, 20.91], [3.995, 5.65, 24.905], [3.995, 7.062, 26.903], [5.993, 8.475, 26.903], [5.993, 9.888, 24.905], [3.995, 5.65, 28.9], [3.995, 7.062, 30.898], [5.993, 8.475, 30.898], [5.993, 9.888, 28.9]]}, "superlattice_after_relaxing": {"cell_A": [[7.99, 0.0, 0.0], [0.0, 11.3, 0.0], [0.0, 0.0, 31.897]], "symbols": ["Al", "P", "Al", "P", "Al", "P", "Al", "P", "Al", "P", "Al", "P", "Al", "Sb", "Al", "P", "Al", "P", "Al", "P", "Al", "Sb", "Al", "Sb", "Al", "P", "Al", "P", "Al", "Sb", "Al", "P", "Al", "P", "Al", "P", "Al", "P", "Al", "P", "Al", "P", "Al", "P", "Al", "Sb", "Al", "P", "Al", "P", "Al", "P", "Al", "Sb", "Al", "Sb", "Al", "P", "Al", "P", "Al", "Sb", "Al", "P", "Ge", "Ge", "Ge", "Ge", "Ge", "Ge", "Ge", "Ge", "Ge", "Ge", "Ge", "Ge", "Ge", "Ge", "Ge", "Ge", "Ge", "Ge", "Ge", "Ge", "Ge", "Ge", "Ge", "Ge", "Ge", "Ge", "Ge", "Ge", "Ge", "Ge", "Ge", "Ge", "Ge", "Ge", "Ge", "Ge", "Ge", "Ge", "Ge", "Ge", "Ge", "Ge", "Ge", "Ge", "Ge", "Ge", "Ge", "Ge", "Ge", "Ge", "Ge", "Ge", "Ge", "Ge", "Ge", "Ge", "Ge", "Ge", "Ge", "Ge", "Ge", "Ge", "Ge", "Ge"], "positions_A": [[0.006, -0.14, 1.047], [0.024, 1.281, 2.947], [1.99, 2.668, 2.933], [1.998, 4.17, 1.069], [-0.0, -0.041, 4.919], [0.035, 1.293, 6.953], [1.864, 2.841, 6.913], [1.963, 4.1, 4.853], [-0.001, 5.53, 1.036], [0.025, 7.034, 2.886], [1.988, 8.396, 2.932], [1.999, 9.817, 1.017], [0.141, 5.6, 4.734], [0.018, 7.007, 6.926], [1.998, 8.669, 6.915], [1.971, 9.864, 4.848], [3.986, 11.163, 0.999], [3.965, 1.282, 2.884], [5.993, 2.544, 2.779], [5.988, 4.157, 1.022], [3.997, 11.14, 4.752], [3.979, 1.302, 6.92], [6.147, 2.736, 7.053], [6.008, 4.117, 4.842], [3.993, 5.543, 1.057], [3.967, 7.026, 2.936], [6.002, 8.352, 2.977], [5.989, 9.807, 1.066], [3.837, 5.556, 4.779], [3.975, 7.007, 6.934], [5.99, 8.637, 6.898], [6.019, 9.86, 4.854], [0.02, -0.085, 8.934], [0.02, 1.295, 10.86], [1.985, 2.664, 10.838], [1.974, 4.116, 8.948], [0.002, -0.074, 12.816], [0.042, 1.298, 14.842], [1.849, 2.868, 14.812], [1.969, 4.099, 12.745], [0.005, 5.475, 9.06], [0.021, 7.021, 10.856], [1.98, 8.378, 10.828], [1.973, 9.847, 8.958], [0.14, 5.583, 12.71], [0.027, 7.061, 14.874], [2.001, 8.733, 14.836], [1.975, 9.846, 12.734], [3.979, 11.104, 9.047], [3.969, 1.296, 10.865], [5.995, 2.555, 10.756], [6.016, 4.116, 8.977], [3.994, 11.123, 12.714], [3.978, 1.335, 14.875], [6.168, 2.734, 15.024], [6.003, 4.114, 12.821], [3.989, 5.447, 9.036], [3.972, 7.009, 10.853], [6.01, 8.354, 10.846], [6.017, 9.842, 8.954], [3.838, 5.553, 12.723], [3.968, 7.055, 14.856], [5.99, 8.676, 14.789], [6.016, 9.847, 12.724], [8.004, 0.113, 16.946], [7.988, 1.537, 18.948], [1.998, 2.929, 18.96], [1.964, 4.236, 16.892], [7.993, 0.075, 20.924], [7.992, 1.498, 22.933], [1.999, 2.917, 22.962], [2.003, 4.34, 20.962], [7.991, 0.095, 24.946], [7.991, 1.497, 26.953], [1.997, 2.913, 26.984], [1.996, 4.323, 24.974], [7.992, 0.105, 28.966], [7.982, 1.431, 31.023], [1.997, 2.859, 30.966], [1.996, 4.334, 28.99], [7.996, 5.669, 17.097], [7.989, 7.164, 19.006], [1.99, 8.564, 18.942], [1.984, 9.977, 16.944], [7.991, 5.745, 20.991], [7.992, 7.158, 22.977], [1.997, 8.571, 22.972], [2.005, 9.966, 20.956], [7.99, 5.739, 24.965], [7.991, 7.153, 26.954], [1.996, 8.568, 26.977], [1.997, 9.981, 24.973], [7.989, 5.754, 28.949], [7.984, 7.064, 31.002], [1.995, 8.486, 30.946], [1.996, 9.979, 28.986], [3.992, 0.014, 17.122], [4.001, 1.533, 19.014], [5.995, 2.938, 19.02], [6.029, 4.237, 16.969], [3.995, 0.089, 20.98], [3.995, 1.5, 22.972], [5.992, 2.913, 22.981], [5.99, 4.344, 21.004], [3.994, 0.09, 24.964], [3.994, 1.498, 26.955], [5.992, 2.91, 26.975], [5.994, 4.323, 24.979], [3.992, 0.104, 28.955], [4.001, 1.434, 30.996], [5.992, 2.872, 30.922], [5.993, 4.338, 28.961], [3.993, 5.605, 17.034], [4.001, 7.152, 18.939], [6.005, 8.579, 18.916], [6.012, 9.974, 16.888], [3.997, 5.762, 20.962], [3.994, 7.16, 22.966], [5.994, 8.57, 22.964], [5.988, 9.968, 20.945], [3.996, 5.738, 24.958], [3.993, 7.152, 26.952], [5.993, 8.567, 26.982], [5.994, 9.98, 24.972], [3.995, 5.755, 28.953], [3.998, 7.066, 31.01], [5.992, 8.502, 30.965], [5.992, 9.985, 28.993]]}, "run_times": ["r²SCAN+rVV10 relaxation of a strained layer in VASP, 2 runs (4 to 32 atoms): 65 to 1,022 s each on 16 vCPUs (AMD EPYC, Intel Xeon).", "r²SCAN and HSE06 levels of a strained layer in VASP, 2 runs (4 to 32 atoms): 246 to 579 s each on 16 vCPUs (AMD EPYC, Intel Xeon).", "r²SCAN levels of a strained layer, without and with spin–orbit coupling, in VASP, 2 runs (4 to 32 atoms): 62 to 328 s each on 16 vCPUs (AMD EPYC, Intel Xeon).", "r²SCAN relaxation of the superlattice in VASP (128 atoms): 1,755 s on 60 vCPUs (AMD EPYC)."]}